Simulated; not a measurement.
{"material": "amorphous Ge₃₅Sb₁₄Se₂₉Te₂₂", "family": "selector and phase-change alloys", "design": {"base": "Ge", "second": "Te", "second_percent": 22, "third": "Se", "third_percent": 29, "fourth": "Sb", "fourth_percent": 14}, "nominal_atomic_percent": {"Ge": 35.0, "Sb": 14.0, "Se": 29.0, "Te": 22.0}, "method": "One cell of this glass, which learned potentials quenched from the melt and DFT then relaxed. One cell's values scatter about the glass's. The melts were cooled under a load, which was chosen to bring six trial glasses near their measured densities. So fast a quench leaves more disorder than a real glass has, and the composition may really crystallise or unmix. VASP then calculated the cells in r²SCAN+rVV10 at one k-point, without spin. A learned potential proposes how the ions follow a strain or a field, and directions in which it slides are pinned. That can leave one cell's modulus a fifth too high. The moduli are Voigt's averages, an upper bound. Neighbours are counted within 0.4 Å of the sum of their covalent radii but not across four-membered rings, and their means are over the atoms. The mean bond length averages each kind of bond's median. The formation energy is from the elements' crystals and molecules, with no correction. The electrons' responses are plain r²SCAN's. The spectrum is of independent electrons on a finer mesh, with the empty bands raised by HSE06's shift. Tauc's line is fitted where α is 100,000 to 400,000 per cm. The index is at 1550 nm, from that spectrum alone. The index leaves out the defects' absorption, below the Tauc gap or under 0.25 eV in r²SCAN. A nearly gapless cell's index can be a fifth from the others'.", "check_against_measurements": {"summary": "Against measurements on chalcogenide films and glasses, this method's mean error, and its root-mean-square error in a change, were: density 3% low and 4% (32 cases, and 1 with no value); Young's modulus 14% low and 20% (32 cases); index 7% high and 11% (18 cases); dielectric constant κ 4% high and 24% (8 cases, and 2 with no value); Tauc gap 22% low and 29% (27 cases). Over amorphous materials of all sorts, they were 1% high and 2% for 50 bond lengths, and 1% high and 13% for 53 coordination numbers. Between like materials the Tauc gap did no better than predicting no change. There were too few cases to judge dielectric constant κ. No formation energy or thermal conductivity was compared.", "properties": {"density": {"bar": "met", "least_change_taken_as_resolved": "10%"}, "Young's modulus": {"bar": "missed, with an error in a change of 20%, against a bar of 13% and 44% for predicting no change", "least_change_taken_as_resolved": "22%"}, "refractive index": {"bar": "missed, with an error in a change of 11%, against a bar of 3.5% and 22% for predicting no change", "least_change_taken_as_resolved": "13%"}, "mean bond length": {"bar": "missed, with an error in a change of 2.7% among films, against a bar of 2% and 22% for predicting no change", "least_change_taken_as_resolved": "4%"}, "mean coordination number": {"bar": "missed, with an error in a change of 13% (15% among films), against a bar of 10% and 69% for predicting no change", "least_change_taken_as_resolved": "17%"}}, "failed": {"Tauc gap, between like materials": "an error in a change of 29%, against a bar of 9% and 24% for predicting no change"}}, "atoms_in_the_cell": {"Ge": 35, "Sb": 14, "Se": 29, "Te": 22}, "density_g_per_cm3": 5.269, "youngs_modulus_gpa": 27.041, "mean_coordination": 2.86, "mean_bond_length_angstrom": 2.626, "formation_energy_ev_per_atom": -0.049, "bulk_modulus_gpa": 20.811, "shear_modulus_gpa": 10.534, "failures": [], "structure_from_the_learned_potential": {"cubic_cell_side_angstrom": 14.335, "positions_angstrom": {"Ge": [[6.249, 4.436, 0.614], [7.953, 1.693, 11.269], [2.032, 6.209, 12.033], [2.793, 10.264, 10.103], [12.827, 1.007, 3.206], [5.126, 2.157, 0.29], [13.246, 9.034, 8.909], [4.707, 3.506, 11.516], [9.79, 6.525, 2.294], [3.111, 5.45, 14.116], [8.295, 11.554, 5.338], [12.102, 10.296, 5.756], [3.617, 2.77, 3.665], [1.45, 9.813, 6.471], [8.285, 8.431, 11.734], [2.067, 2.36, 7.25], [6.895, 8.886, 3.206], [2.647, 7.31, 4.113], [10.296, 14.203, 12.468], [2.802, 2.945, 14.162], [13.989, 6.159, 6.537], [6.191, 7.091, 11.829], [5.08, 10.588, 2.986], [13.382, 3.245, 4.312], [11.924, 9.035, 11.066], [5.146, 7.426, 9.535], [9.741, 10.342, 8.801], [14.266, 4.463, 1.063], [12.037, 5.049, 7.826], [12.943, 7.292, 14.228], [5.109, 11.454, 5.344], [7.587, 4.317, 3.993], [0.103, 13.599, 2.416], [1.348, 11.268, 4.168], [12.86, 1.908, 7.719]], "Sb": [[5.195, 13.286, 8.457], [3.458, 13.716, 12.311], [9.562, 0.51, 1.579], [6.334, 12.528, 1.642], [5.738, 2.155, 9.391], [5.463, 3.84, 6.989], [10.843, 0.727, 9.01], [6.344, 7.393, 5.44], [10.267, 6.888, 10.841], [8.82, 9.657, 14.165], [8.824, 10.734, 2.877], [0.926, 11.452, 13.909], [4.784, 7.669, 14.07], [13.247, 3.794, 12.929]], "Se": [[12.631, 9.515, 13.254], [7.651, 9.723, 9.784], [3.983, 1.578, 5.786], [1.247, 2.552, 1.694], [3.414, 12.078, 6.916], [2.196, 13.453, 3.526], [0.109, 13.867, 0.047], [6.76, 10.176, 6.62], [5.826, 0.399, 13.169], [12.685, 4.975, 2.79], [11.799, 1.81, 1.206], [1.448, 6.326, 1.246], [13.777, 11.071, 7.695], [5.007, 1.146, 2.435], [3.491, 0.727, 9.264], [11.628, 3.282, 6.009], [7.595, 7.524, 1.305], [9.037, 6.082, 4.643], [13.845, 3.724, 8.906], [6.511, 10.76, 13.983], [11.029, 11.188, 10.581], [8.296, 3.595, 1.84], [13.913, 6.207, 11.982], [8.597, 13.643, 10.901], [7.567, 2.802, 5.815], [13.551, 11.459, 3.015], [9.472, 1.929, 13.315], [3.448, 12.041, 14.29], [3.847, 8.233, 6.048]], "Te": [[4.998, 11.752, 10.892], [9.568, 3.126, 9.452], [14.276, 8.134, 4.736], [2.584, 8.765, 12.486], [7.077, 5.935, 8.44], [3.417, 5.315, 9.941], [6.701, 13.579, 5.017], [1.255, 4.371, 5.288], [10.986, 8.883, 3.043], [10.51, 12.524, 0.102], [10.727, 14.255, 4.257], [0.272, 0.483, 6.467], [0.892, 11.977, 11.099], [12.518, 0.385, 11.24], [7.107, 4.642, 12.276], [1.348, 2.531, 12.038], [11.016, 8.329, 7.51], [10.192, 12.223, 6.966], [10.612, 6.024, 13.5], [5.152, 5.299, 3.686], [2.72, 9.635, 2.422], [0.901, 7.39, 8.535]]}}, "structure_relaxed_by_dft": {"cubic_cell_side_angstrom": 14.334, "positions_angstrom": {"Ge": [[6.293, 4.476, 0.619], [7.608, 1.426, 11.598], [2.052, 6.154, 12.044], [2.672, 10.215, 10.049], [12.827, 1.058, 3.259], [5.187, 2.196, 0.318], [13.2, 8.927, 8.846], [4.662, 3.458, 11.452], [9.903, 6.529, 2.333], [3.172, 5.482, 14.154], [8.263, 11.777, 5.256], [12.055, 9.781, 5.422], [3.654, 2.846, 3.666], [1.422, 9.663, 6.602], [8.314, 8.437, 11.712], [2.072, 2.308, 7.25], [7.028, 8.978, 3.209], [2.799, 7.39, 4.138], [10.257, 14.129, 12.516], [2.826, 2.958, 14.207], [13.729, 6.139, 6.444], [6.196, 7.12, 11.823], [5.105, 10.543, 2.931], [13.348, 3.253, 4.428], [11.91, 9.018, 10.998], [5.176, 7.454, 9.522], [9.745, 10.311, 8.64], [14.28, 4.478, 1.157], [11.766, 4.798, 8.227], [12.963, 7.327, 14.205], [5.102, 11.537, 5.236], [7.643, 4.314, 4.016], [0.062, 13.657, 2.393], [1.272, 11.296, 4.237], [12.829, 1.786, 7.735]], "Sb": [[5.22, 13.237, 8.324], [3.377, 13.636, 12.145], [9.542, 0.589, 1.602], [6.323, 12.455, 1.531], [5.776, 2.05, 9.38], [5.469, 3.837, 7.028], [10.735, 0.694, 9.006], [6.523, 7.518, 5.482], [10.274, 6.848, 10.848], [8.929, 9.514, 14.198], [8.712, 11.049, 2.721], [0.874, 11.537, 13.933], [4.801, 7.799, 14.053], [13.227, 3.804, 12.996]], "Se": [[12.691, 9.533, 13.158], [7.665, 9.652, 9.695], [3.959, 1.555, 5.75], [1.289, 2.567, 1.749], [3.394, 12.118, 6.811], [2.146, 13.486, 3.499], [0.076, 13.976, 0.023], [6.786, 10.378, 6.585], [5.902, 0.373, 13.22], [12.688, 5.009, 2.896], [11.756, 1.913, 1.267], [1.477, 6.332, 1.283], [13.838, 10.922, 7.743], [5.123, 1.247, 2.489], [3.478, 0.688, 9.171], [11.554, 3.237, 6.104], [7.618, 7.528, 1.312], [9.206, 5.99, 4.66], [13.787, 3.568, 9.0], [6.649, 10.729, 13.871], [11.023, 11.167, 10.45], [8.326, 3.608, 1.832], [13.904, 6.179, 11.984], [8.478, 13.488, 11.063], [7.627, 2.858, 5.921], [13.528, 11.502, 2.907], [9.43, 1.901, 13.34], [3.403, 12.135, 14.277], [4.042, 8.404, 6.009]], "Te": [[4.944, 11.647, 10.783], [9.718, 3.248, 9.415], [0.058, 8.14, 4.673], [2.554, 8.774, 12.453], [7.083, 5.91, 8.387], [3.432, 5.327, 9.902], [6.593, 13.77, 5.147], [1.213, 4.382, 5.359], [11.088, 8.86, 3.017], [10.564, 12.561, 0.218], [10.66, 0.093, 4.339], [0.265, 0.407, 6.466], [0.903, 12.095, 11.097], [12.44, 0.377, 11.241], [7.042, 4.626, 12.252], [1.364, 2.631, 12.072], [10.942, 8.134, 7.503], [10.356, 12.114, 6.74], [10.557, 6.13, 13.574], [5.264, 5.433, 3.779], [2.682, 9.674, 2.446], [0.804, 7.243, 8.48]]}}, "run_times": ["melt and quench on a learned NEP in LAMMPS, and an anneal on PET-MAD-S 1.6, 6 runs (100 atoms): 872 to 1,223 s each on 4 vCPUs (AMD EPYC).", "r²SCAN+rVV10 relaxation in VASP, 6 runs (100 atoms): 451 to 1,133 s each on 16 vCPUs (AMD EPYC, Intel Xeon).", "r²SCAN response to a field in VASP, 3 runs (100 atoms): 1,713 to 2,525 s each on 16 vCPUs (AMD EPYC).", "r²SCAN+rVV10 force constants in VASP, 3 runs (100 atoms): 399 to 647 s each on 16 vCPUs (AMD EPYC, Intel Xeon).", "r²SCAN+rVV10 elastic constants in VASP, 6 runs (100 atoms): 739 to 1,333 s each on 16 vCPUs (AMD EPYC, Intel Xeon).", "HSE06 levels in VASP, 4 runs (100 atoms): 139 to 258 s each on 16 vCPUs (AMD EPYC, Intel Xeon).", "r²SCAN optical spectrum in VASP, 4 runs (100 atoms): 590 to 1,070 s each on 16 vCPUs (AMD EPYC).", "r²SCAN response to a field in VASP, with no result: 3,435 s on 16 vCPUs (Intel Xeon)."]}